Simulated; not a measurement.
{"formula": "Ba2GeSb2", "space_group": "P2_1/c", "property": "electric field gradients and quadrupole couplings", "method": {"name": "r²SCAN+rVV10", "program": "dft", "known_error": "In our tests on 74 crystals, 83 quadrupole couplings of various elements lay typically 10% from the measured ones, and within 25% four times in five, though small ones can be far off."}, "notes": ["The gradients are for atoms at rest. Vzz is the tensor's principal value of largest size. A coupling is the size of eQVzz/h, for the isotope's tabulated quadrupole moment Q (Stone, IAEA, INDC(NDS)-0833, 2021). A site's number counts its element's sites in the structure's order.", "Spin–orbit coupling is left out, which can move the gradients at and beside Sb. In our tests it moved some heavy elements' by next to nothing, and Bi's in Bi₂Se₃ by over half."], "caution": "Some of these results are doubtful; see the notes after them.", "values": {"sites": {"Ba1": {"Vzz_1e21_V_per_m2": -1.97, "asymmetry": 0.99, "isotope": "137Ba", "quadrupole_coupling_size_MHz": 11.3, "highest_NQR_line_MHz": 6.48}, "Ba2": {"Vzz_1e21_V_per_m2": -3.61, "asymmetry": 0.94, "isotope": "137Ba", "quadrupole_coupling_size_MHz": 20.6, "highest_NQR_line_MHz": 11.7}, "Ge": {"Vzz_1e21_V_per_m2": 8.28, "asymmetry": 0.64, "isotope": "73Ge", "quadrupole_coupling_size_MHz": 39.3, "highest_NQR_line_MHz": 6.32}, "Sb1": {"Vzz_1e21_V_per_m2": 34.5, "asymmetry": 0.21, "Vzz_axis": "towards a neighbouring Ge", "isotope": "121Sb", "quadrupole_coupling_size_MHz": 453, "highest_NQR_line_MHz": 135}, "Sb2": {"Vzz_1e21_V_per_m2": 31.6, "asymmetry": 0.28, "Vzz_axis": "towards a neighbouring Ge", "isotope": "121Sb", "quadrupole_coupling_size_MHz": 415, "highest_NQR_line_MHz": 123}}}, "structure": {"cell": {"a": 9.227, "b": 10.134, "c": 8.077, "beta": 106.13}, "sites": [["Ba", "4e", 0.007, 0.1407, 0.2497], ["Ba", "4e", 0.4875, 0.1617, 0.1089], ["Ge", "4e", 0.3686, 0.5333, 0.9772], ["Sb", "4e", 0.2394, 0.0992, 0.6745], ["Sb", "4e", 0.2444, 0.6047, 0.6601]], "relaxed_in": "r²SCAN+rVV10", "starting_structure": "a guess, made by putting other elements into another crystal's structure, and relaxing or resizing it with learned potentials"}, "ground_state": {"method": "r²SCAN+rVV10", "program": "dft", "energy_above_hull_meV_per_atom": 0, "magnetic_order": "none"}, "notes_on_the_results": {"notes": ["By Löwdin's projections, Sb1's p orbital along the axis of Vzz holds 0.98 electrons, and the two across it 1.38 each on average; Sb2's p orbital along the axis of Vzz holds 0.98 electrons, and the two across it 1.37 each on average. These counts move charge from anions to cations, so they compare only between sites with like neighbours, and to about 0.03 electron. In our tests such counts followed large changes of a gradient, but not always those of about 10%.", "Where the asymmetry is near 1, Vzz's sign and axis say little.", "The remaining notes are on the crystal's structure and ground state.", "In r²SCAN+rVV10, a gap as narrow as this crystal's is often half the real one, or less."]}, "run_times": {"this_property": ["r²SCAN+rVV10 single point with electric field gradients (20 atoms, 60 k-points): 20 s on 16 vCPUs (AMD EPYC).", "r²SCAN+rVV10 single point (20 atoms, 60 k-points): 37 s on 16 vCPUs (AMD EPYC).", "Together these used 15 vCPU-minutes."]}}